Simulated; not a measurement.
{"formula": "CsLaCdO3", "space_group": "P2_1/m", "property": "spin–orbit splittings at the band edges", "method": {"name": "r²SCAN with spin–orbit coupling", "program": "dft", "known_error": "In our tests on 11 semiconductors with no atom heavier than tellurium, r²SCAN's split-off energies were typically 5% under the measured ones (in Carrier and Wei, arXiv:cond-mat/0403409), while its gaps are usually too narrow, and its spin splittings have had only one test against measurement (Sakano et al., arXiv:1205.3005)."}, "notes": ["The bands, and so the gap, were made self-consistent with spin–orbit coupling, with no atom moved.", "The crystal has an inversion, which with time reversal keeps every level twofold, so no band's spins are split.", "Coordinates of k are in the reciprocal axes of the conventional cell.", "The remaining notes are on the crystal's structure and ground state.", "The gap in r²SCAN is typically 20 to 30% too narrow, by our tests."], "values": {"r²SCAN_gap_without_the_coupling_eV": 2.65, "r²SCAN_gap_with_the_coupling_eV": 2.63, "valence_top_at": "zone-boundary point k = (0, 0, 0.5)", "conduction_bottom_at": "Γ", "valence_spin_splitting_meV": 0, "valence_spin_splitting_coefficient_α_eV_Å": 0, "conduction_spin_splitting_meV": 0, "conduction_spin_splitting_coefficient_α_eV_Å": 0}, "structure": {"cell": {"a": 7.291, "b": 3.823, "c": 9.937, "beta": 107.53}, "sites": [["Cs", "2e", 0.157, 0.25, 0.1967], ["La", "2e", 0.3668, 0.25, 0.8444], ["Cd", "2e", 0.8268, 0.25, 0.4456], ["O", "2e", 0.0462, 0.25, 0.6419], ["O", "2e", 0.5673, 0.25, 0.2856], ["O", "2e", 0.6774, 0.25, 0.0115]], "relaxed_in": "r²SCAN", "starting_structure": "a calculated one from the Alexandria database"}, "ground_state": {"method": "r²SCAN", "program": "dft", "energy_above_hull_meV_per_atom": 76, "magnetic_order": "none"}, "notes_on_the_results": {"notes": ["Without the coupling, neither edge is a threefold level that lies clear of the other bands, so no split-off energy is given."]}, "run_times": {"this_property": ["r²SCAN+SOC single point with band energies (12 atoms, 36 k-points, with a search for the band edges over many further k-points): 17 s on 16 vCPUs (Intel Xeon)."]}}